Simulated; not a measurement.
{"formula": "ScZr2Co2", "space_group": "P4/mbm", "property": "orbital make-up of the electronic states", "method": {"name": "r²SCAN, with Löwdin's projections of the states", "program": "our DFT code", "known_error": "In our tests on 61 crystals, our DFT code and VASP agreed within 0.05 eV on a centre and 1 point on a share nine times in ten, but another choice of orbitals often changes a share by 10 to 60% of itself, and typically moves a centre by 0.1 eV, or by 0.3 for an early metal's d and 0.7 for a metal's p."}, "notes": ["Our DFT code projects the states on free atoms' orbitals, made orthogonal by Löwdin's method, and our own script averages over energy, so counts and shares are approximate.", "A shell's centre is the mean energy of the middle 80% of its filled states, over all its element's atoms, and its marks are the means around their 10% and 90% points. Its count includes its share of the bonds, so a formally empty shell has one too.", "Energies are from the Fermi level, and states are counted down to −12 eV, or −17 for Sc 3d and Zr 4d. A shell may have gaps between its marks, so its centre is a mean and needn't be a level. Weight in a distant band can pull a mark far out, and the centre too.", "Densities of states are of both spins, and are converged to about 5%, except beside narrow peaks and in dips. Those at the Fermi level are averaged over about 0.1 eV, so beside a steep edge they take in its tail.", "The rest of the states lies in shells that aren't named, such as most elements' outer s, or in no orbital, as between the atoms. Most metals' empty p shells aren't projected on, so their neighbours' counts and shares take in part of that weight.", "The d shell of Sc is wide enough to take in part of the neighbours' states, so its weight in the filled states and at the Fermi level can be too high.", "The remaining notes are on the crystal's structure and ground state.", "r²SCAN puts the magnetic metals Cr, Fe and Co too low in energy beside many of their compounds, so one that has been made can seem unstable, most of all where that element is among its competing phases.", "r²SCAN can give a metal moments that are too large, or that the real one lacks, and can choose the wrong order."], "values": {"filled_shells": {"Sc 3d": {"electrons_per_atom": 1.8, "centre_eV": -1.53, "lower_mark_eV": -3.3, "upper_mark_eV": -0.3}, "Zr 4d": {"electrons_per_atom": 3.3, "centre_eV": -1.96, "lower_mark_eV": -3.6, "upper_mark_eV": -0.4}, "Co 3d": {"electrons_per_atom": 7.8, "centre_eV": -2.04, "lower_mark_eV": -3.2, "upper_mark_eV": -0.9}}, "states_at_the_fermi_level_per_eV_per_atom": 0.92, "mean_states_per_eV_per_atom_in_ranges_from_the_fermi_level": {"−1.5 to 0 eV": 1.23, "−0.3 to 0 eV": 0.71, "0 to 0.3 eV": 0.99, "0 to 1.5 eV": 1.14}, "shares_at_the_fermi_level_percent": {"Zr 4d": 38, "Co 3d": 27, "Sc 3d": 19, "the rest": 16}, "states_at_the_fermi_level_per_eV_per_atom_of_its_element": {"Sc 3d": 0.88, "Zr 4d": 0.88, "Co 3d": 0.62}}, "structure": {"cell": {"a": 7.36, "c": 3.277}, "sites": [["Sc", "2a", 0, 0, 0], ["Zr", "4h", 0.1617, 0.6617, 0.5], ["Co", "4g", 0.3687, 0.8687, 0]], "relaxed_in": "r²SCAN", "starting_structure": "a calculated one from the Alexandria database"}, "ground_state": {"method": "r²SCAN", "program": "our DFT code", "energy_above_hull_meV_per_atom": 128, "magnetic_order": "antiferromagnetic"}, "notes_on_the_results": {"notes": ["Within 1.5 eV of the Fermi level the density of states, per eV and atom and averaged over about 0.1 eV, is highest (2.15) at −1.00 eV. Within 1.5 eV of the Fermi level it is lowest (0.68) at −0.15 eV."]}, "run_times": {"this_property": ["Our DFT code, r²SCAN single point with density of states (10 atoms, 275 k-points, 1,620-point k-mesh for the density of states, spin-polarised): 79 s on 16 vCPUs (AMD EPYC)."]}}